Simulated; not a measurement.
{"formula": "GeV2O4F2", "space_group": "Pnma", "property": "surface energy and band edges", "of": {"face": "(1 0 0)", "termination": "half a plane of O2F4, with 2 V at 1.11 Å beneath it as cut"}, "method": {"name": "r²SCAN+U (U = 1 eV on V) on a slab", "program": "dft"}, "notes": ["The cut leaves half of one plane on each side, and a face that ends in a whole plane can have very different values.", "The cut breaks 9.1 V–F (1.94 Å) and 9.1 V–O (2.03 Å) bonds per nm², for the two new faces together.", "In the slab, the orbitals that have a U started from the crystal's own filling. The free atoms were slightly shaken. The outer ions' other fillings weren't searched, and one may lie lower.", "The slab is bare and stoichiometric. A learned potential (PET-OMat) chose its cut and starting positions, from which r²SCAN+U relaxed it.", "The remaining notes are on the crystal's structure and ground state.", "In our tests on oxides, the gap in r²SCAN with a U missed measured ones by 0.5 eV on average, and was about as often too wide as too narrow.", "r²SCAN+U can choose the wrong magnetic order, or give one to a crystal that really has none."], "caution": "Some of these results are doubtful; see the notes after them.", "values": {"surface_energy_J_per_m2": null, "ionisation_energy_eV": null, "electron_affinity_eV": null}, "structure": {"cell": {"a": 9.4, "b": 8.972, "c": 4.9}, "sites": [["Ge", "4c", 0.058, 0.25, 0.102], ["V", "8d", 0.1302, 0.5849, 0.4106], ["O", "4c", 0.2418, 0.25, 0.0528], ["O", "4c", 0.4662, 0.25, 0.7136], ["O", "8d", 0.0048, 0.0909, 0.2871], ["F", "8d", 0.2523, 0.5633, 0.0891]], "relaxed_in": "r²SCAN+U (U = 1 eV on V)", "starting_structure": "a measured one from the Crystallography Open Database", "slab": {"atoms": 72, "thickness_A": 18.8, "surface_cell": {"a": 4.9, "b": 8.97, "gamma": 90.0}}}, "ground_state": {"method": "r²SCAN+U", "program": "dft", "energy_above_hull_meV_per_atom": 0, "magnetic_order": "antiferromagnetic"}, "notes_on_the_results": {"notes": ["The slab, or the cell that it's set against, may not have kept the crystal's state of spins and orbitals. So its figures are unreliable, and none is given as a value."], "on_the_method": {"known_error": "None applies, since it gives no value."}}, "run_times": {"this_property": ["The learned potential PET-OMat, first guess at the structure, which DFT may not use (36 atoms): 10 s on 4 vCPUs (AMD EPYC).", "The learned potential PET-OMat, screening and relaxations of candidate slabs, 4 runs: from 2.6 min (at most 96 atoms, 1 face) to 11 min (at most 200 atoms, 12 faces) on 16 vCPUs, summing to 20 min.", "r²SCAN+U relaxation in a fixed cell, 9 runs (spin-polarised): from 1.7 min (36 atoms, 40 k-points, 6 steps) to 21 min (108 atoms, 15 k-points, cell with vacuum, 8 steps) on 16 vCPUs, summing to 53 min.", "r²SCAN+U single point, 11 runs (spin-polarised): from 18 s (36 atoms, 45 k-points) to 13 min (108 atoms, 18 k-points, cell with vacuum) on 16 vCPUs, summing to 24 min.", "r²SCAN+U single point with band energies, 3 runs (spin-polarised): from 17 s (36 atoms, 45 k-points, bands at 1 k-point) to 7.0 min (108 atoms, 18 k-points, bands at 22 k-points, cell with vacuum) on 16 vCPUs (AMD EPYC), summing to 13 min.", "HSE06 single point (36 atoms, 45 k-points, spin-polarised): 3.0 min on 16 vCPUs (AMD EPYC).", "HSE06 single point, with its SCF unconverged, 2 runs (72 atoms, spin-polarised, cell with vacuum): 6.9 min (3 k-points) and 20 min (8 k-points) on 16 vCPUs (AMD EPYC).", "HSE06 single point, unfinished (72 atoms, 8 k-points, spin-polarised, cell with vacuum): 15 h on 16 vCPUs (Intel Xeon).", "HSE06 single point (72 atoms, 3 k-points, spin-polarised, cell with vacuum): 2.3 h on 16 vCPUs (AMD EPYC).", "Together these used 314 vCPU-hours.", "These runs were for 3 cuts of its faces together."]}}